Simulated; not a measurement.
{"formula": "YAgF4", "space_group": "P4/mmm", "property": "Seebeck coefficient against doping and temperature", "of": {"carriers": "electrons"}, "method": {"name": "Boltzmann equation at a constant relaxation time, on r²SCAN's bands with spin–orbit coupling", "program": "The DFT code and BoltzTraP2 26.3.1", "known_error": "In our only tests with gaps over 1 eV in r²SCAN, on three oxides and TiCoSb, whose gaps reach 2.2 eV, it fell short of all 14 measured coefficients, typically by a third."}, "notes": ["BoltzTraP2 interpolated the bands from 95 k-points that symmetry leaves distinct, and misses further points near the edges by about 1 meV.", "Each mass is that of one parabolic band with as many electrons and the same conductivity or Seebeck coefficient.", "The values without an axis are for grains of all orientations side by side.", "While one sign of carrier conducts, the coefficient depends on how the relaxation time changes with energy, and not on its length. The second set of values has scattering in proportion to the density of states, which in doped crystals missed measurements by more, nearly always falling short, and sometimes had the wrong sign.", "The highest power factor is sought among the dopings of 10¹⁷ to 10²¹ per cm³ that give the coefficient the carriers' own sign, and leave the Fermi level within 0.5 eV of the gap.", "Doping only moves the Fermi level in the static crystal's bands, which is crude at 10²¹ per cm³. Phonon drag and polarons are left out, and whether the crystal can be so doped or so heated isn't calculated.", "The remaining notes are on the crystal's structure and ground state.", "r²SCAN puts Cu's and Ag's filled d levels too high, so such a compound's gap is typically 1 to 2 eV too narrow, and can close."], "caution": "Some of these results are doubtful; see the notes after them.", "structure": {"cell": {"a": 3.817, "c": 5.851}, "sites": [["Ag", "1a", 0, 0, 0], ["Y", "1d", 0.5, 0.5, 0.5], ["F", "4i", 0, 0.5, 0.2852]], "relaxed_in": "r²SCAN", "starting_structure": "a calculated one, made by putting other elements into a structure from the Materials Project or the Crystallography Open Database and relaxing it with the learned potential PET-OMat"}, "values": {"net_doping_per_cm3": [1e+18, 1e+19, 1e+20, 1e+21], "seebeck_coefficient_microvolt_per_K": {"300 K": [-423, -230, -78, null], "600 K": [-513, -317, -138, null], "900 K": [-566, -369, -182, null]}, "seebeck_coefficient_with_scattering_by_density_of_states_microvolt_per_K": {"300 K": [-373, -186, -52, null], "600 K": [-464, -270, -100, null], "900 K": [-516, -320, -138, null]}, "seebeck_coefficient_by_axis_microvolt_per_K": {"a": {"300 K": [-423, -231, -78, null], "600 K": [-513, -317, -139, null], "900 K": [-567, -370, -183, null]}, "c": {"300 K": [-422, -230, -77, null], "600 K": [-512, -316, -137, null], "900 K": [-564, -367, -180, null]}}, "conductivity_over_relaxation_time_1e18_per_ohm_m_s": {"300 K": [0.048, 0.48, 4.7, null], "600 K": [0.047, 0.47, 4.6, null], "900 K": [0.046, 0.46, 4.5, null]}, "conductivity_over_relaxation_time_by_axis_1e18_per_ohm_m_s": {"a": {"300 K": [0.046, 0.46, 4.5, null], "600 K": [0.045, 0.45, 4.4, null], "900 K": [0.044, 0.44, 4.3, null]}, "c": {"300 K": [0.052, 0.52, 5.0, null], "600 K": [0.051, 0.51, 4.9, null], "900 K": [0.049, 0.49, 4.8, null]}}, "fermi_level_above_the_conduction_band_bottom_eV": {"300 K": [-0.06, 0.01, 0.13, null], "600 K": [-0.18, -0.05, 0.11, null], "900 K": [-0.32, -0.13, 0.08, null]}, "conductivity_mass_in_electron_masses": {"300 K": [0.59, 0.59, 0.6, null], "600 K": [0.6, 0.6, 0.62, null], "900 K": [0.62, 0.62, 0.63, null]}, "seebeck_mass_in_electron_masses": {"300 K": [0.58, 0.58, 0.58, null], "600 K": [0.58, 0.58, 0.59, null], "900 K": [0.59, 0.59, 0.59, null]}, "highest_power_factor_over_relaxation_time_1e10_W_per_m_K2_s": {"300 K": 3.2, "600 K": 8.8, "900 K": 16}, "doping_at_that_power_factor_per_cm3": {"300 K": 4e+19, "600 K": 1e+20, "900 K": 2e+20}, "seebeck_coefficient_at_that_power_factor_microvolt_per_K": {"300 K": -129, "600 K": -136, "900 K": -134}, "gap_of_these_bands_eV": 3.05}, "ground_state": {"method": "r²SCAN", "program": "dft", "energy_above_hull_meV_per_atom": 43, "magnetic_order": "none"}, "notes_on_the_results": {"notes": ["The bands have a gap of 3.05 eV, against a gap of 3.18 eV without spin–orbit coupling.", "Within 0.3 eV of their bottom, the conduction bands have minima at Γ (one valley).", "A null Seebeck coefficient at one doping is where the Fermi level would lie over 0.5 eV beyond the gap, which wasn't calculated.", "The remaining notes are on the crystal's structure and ground state.", "The crystal lies 43 meV per atom above another structure of this formula, one built by analogy with a form of KGdF₄, in space group Pnma."]}, "run_times": {"this_property": ["r²SCAN+SOC single point with band energies, 3 runs (6 atoms, 100 k-points): from 8 s (bands at 16 k-points) to 16 s (bands at 43 k-points) on 4 vCPUs (Intel Xeon), summing to 33 s.", "BoltzTraP2, band interpolation and Boltzmann transport (6 atoms, 6 bands, 95 irreducible k-points): 8 s on 4 vCPUs (AMD EPYC).", "BoltzTraP2, band interpolation and search for valleys (6 atoms, 6 bands, 95 irreducible k-points): 3 s on 4 vCPUs (AMD EPYC).", "Together these used 2.9 vCPU-minutes."]}}